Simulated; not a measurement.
{"formula": "Ag2InGaSe4", "space_group": "I-4", "property": "band gap", "method": {"name": "HSE06, without phonons or spin–orbit coupling, but for the values that name the coupling", "program": "dft", "known_error": "In our tests on 80 compounds of Cu or Ag, HSE06 missed the measured gap by 0.35 eV on average, and was usually too narrow."}, "structure": {"cell": {"a": 6.051, "c": 11.37}, "sites": [["Ag", "2a", 0, 0, 0], ["Ag", "2c", 0, 0.5, 0.25], ["In", "2b", 0, 0, 0.5], ["Ga", "2d", 0, 0.5, 0.75], ["Se", "8g", 0.2316, 0.2642, 0.6312]], "relaxed_in": "r²SCAN+rVV10", "starting_structure": "a calculated one from the Materials Project"}, "values": {"band_gap_eV": 1.18, "gap_type": "direct", "valence_top_at": "Γ", "conduction_bottom_at": "Γ", "least_direct_gap_eV": 1.18, "band_gap_with_spin_orbit_eV": 1.14}, "measured": ["Measured on AgGa0.5In0.5Se2 (alloy, I-42d): band gap 1.4 eV (optical transmission edge)."], "ground_state": {"method": "r²SCAN+rVV10", "program": "dft", "energy_above_hull_meV_per_atom": 1, "band_gap_eV": 0.61, "magnetic_order": "none"}, "notes_on_the_results": {"notes": ["The gap with spin–orbit coupling is HSE06's, less the 0.04 eV that the coupling takes from the gap in r²SCAN on this structure."]}, "run_times": {"this_property": ["HSE06 single point (8 atoms, 75 k-points): 27 s on 16 vCPUs (AMD EPYC).", "r²SCAN single point, 2 runs (8 atoms): 4 s (4×4×4 k-mesh) and 10 s (200 k-points) on 4 vCPUs (AMD EPYC).", "r²SCAN single point with band energies, 2 runs (8 atoms, 5×5×5 k-mesh): 12 s (bands at 3 k-points) and 21 s (bands at 97 k-points) on 4 vCPUs (AMD EPYC).", "r²SCAN+SOC single point with band energies (8 atoms, 75 k-points, with a search for the band edges): 2.9 min on 16 vCPUs (Intel Xeon).", "Together these used 56 vCPU-minutes.", "Of these, the runs added for a study of the band edges with spin–orbit coupling used 49 vCPU-minutes."]}}